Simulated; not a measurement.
{"defect": "a dangling bond on Si, backed by three O", "passivant": "S", "place": "4.6 Å into the amorphous SiO₂ from interface 1, the Si face, (0001), of 4H-SiC under SiO₂", "stack": "SiO₂ on the polar faces of 4H-SiC", "series": ["one dangling bond's passivants (at H189, a dangling bond on Si, backed by three O) in a stack of SiO₂ on the polar faces of 4H-SiC, by the passivant", "S on the dangling bonds in a stack of SiO₂ on the polar faces of 4H-SiC"], "model": "The clean cell has 282 atoms and is 11.1 × 11.1 Å in the plane. It repeats 15 Å of 4H-SiC and 11 Å of amorphous SiO₂, with no vacuum. In the plane the 4H-SiC has r²SCAN's lattice constant (a = 3.078 Å). The film is one small, fully bonded network of about 2.2 g/cm³, which stands in for the glass. Interface 1 has 11 Si–O bonds to the film, with one C adatom on three Si. Interface 2 has eight C–Si and three C–O bonds to the film. The cell is one of 48 networks that were annealed by switching bonds under a model of springs, with eight H atoms on chosen sorts of site. The learned potential PET-MAD relaxed the lowest, and r²SCAN chose among eight for a low energy, a clean gap, a small field in the channel and a usual density. The cell was aged until 47 anneals and pushes with PET-MAD proposed nothing that r²SCAN put 0.01 eV lower. r²SCAN then relaxed its atoms and its period. A real interface has many local structures, and this is only one.", "method": "Plane-wave PAW DFT in our DFT code, with waves that fade out about a cutoff of 510 eV and end at 561, the one k-point (¼, ¼, ¼) and 0.01 eV of Gaussian smearing. The meta-GGA r²SCAN and the screened hybrid HSE06 each relaxed all the atoms, at a fixed lattice. The learned potential PET-MAD, which knows no charge, relaxed 12 starts of the bare defect and 40 with the passivant, and proposed their forms. Rough neutral single points, and then the relaxed states' orbitals, suggested which charges could be stable with the Fermi level between about -1.6 and 4.7 eV on HSE06's scale below. No charge past ±4 was tried, nor past ±2 in a cell that differs from the clean one only by an O atom or an added H. r²SCAN relaxed the likeliest forms, and any that were built by rule, with the charge +1, 0 or −1 when bare and +3, +2, +1, 0 or −1 with the passivant. In each charge that the passivated one held, it also relaxed any new form among the lowest two that another learned potential found from those forms and 32 or more distortions. For the passivated defect that search had two rounds, whose starts and forms are counted together, repeats included. The second had more and other distortions, and handed up to twice as many forms to r²SCAN. HSE06 relaxed the lowest of them, and further starts. Each charge's lowest state was then solved again with a free spin and a search for lower electronic states. A charge counts only if it stays at the defect, and its periodic images are removed by this study's own solution of Komsa and Pasquarello's model for layered dielectrics. The single points are only of the charges that HSE06 holds. So small a cell can't show a shallow level. A layer's band edges are calculated apart, in the same functional on a k-mesh, and lined up by the potential at its inner atoms. They are the bulk material's, and lack a thin layer's confinement, though a monolayer's are those of the lone sheet. A crystal's have r²SCAN's shift from spin–orbit coupling, which nothing else has, and a glass's lie in the tails of its bands. No energy has vibrations or temperature.", "known_errors": "Against 10 measured activation energies of H₂'s reaction with dangling bonds and of the H's loss, with zero-point terms, HSE06 was 0.35 eV off on average (16% of their size). That missed our marks, but beat predicting no change between like cases. The others' mean misses were: HISS 0.36 eV (17%), r²SCAN 0.39 eV (18%). At the Si and Ge of a channel, its barriers counted from H₂ in the gas were on average 0.33 eV too low (21%), and its energies to free an H atom 0.48 eV too high (18%). Some of the measured barriers count from H₂ dissolved in the oxide, which could move that first error by 0.1 eV (6%) either way. Those are all in Si, SiGe, SiC or SiO₂, and no other material's, passivant's or step's energy was checked. r²SCAN's anharmonic X–H stretches were on average 2.6% from 12 measured ones, some of them on free surfaces. That failed our check, as it did no better between like cases than predicting no change. Against 10 measured levels of dangling bonds at Si and SiC under SiO₂, HSE06 was 0.58 eV off on average (28% of the gap). That failed our check, as it did no better between like cases than predicting no change. On Si its +1/0 levels were on average 0.31 eV too low (28%), and its 0/−1 levels 0.13 eV too high (12%). On SiC those of a C adatom over a second-layer C, which may not be the measured centre, were 2.01 eV too high (62%). On the hollow site, which was tried afterwards, its +1/0 level was 0.43 eV too low (13%), and its 0/−1 level 0.92 eV too high (28%). Against 46 measured levels of main-group defects in bulk crystals, placed in the middle of such stacks' channels, HSE06 gave a value for 43, and was 0.13 eV off on average (7% of the gap). That missed our marks, but beat predicting no change between like cases. Against 24 measured levels of transition metals placed likewise, HSE06 was 0.18 eV off on average (13% of the gap). That passed our check. Against 9 measured levels in insulators, which are less surely assigned, HSE06 gave a value for 7, and was 0.54 eV off on average (8% of the insulator's calculated gap), mostly too low. That missed our marks, but beat predicting no change between like cases. Against 36 measured valence offsets at insulators, HSE06 was 0.73 eV off on average (36% of their size), mostly too low. That missed our marks, but beat predicting no change between like cases. HSE06's isotropic hyperfine couplings were a median of 22% from 9 measured ones. That missed our marks, but beat predicting no change between like cases. This stack's HSE06 barrier for holes from 4H-SiC into amorphous SiO₂, at its (0001) face, is 0.64 eV (23%) under the median of 4 laboratories' measurements, which span 1.1 eV. This stack's HSE06 barrier for electrons from the valence edge of 4H-SiC into amorphous SiO₂, at its (0001) face, is 0.72 eV (12%) under one laboratory's measurement. A 4×4 k-mesh moved r²SCAN's formation energies of seven defects by up to 0.03 eV (about 1%) in a stack on Si that is 12 Å wide, and a Si vacancy's by 0.18 eV (about 5%) in one of 11 Å. The search for forms had one round unless the method says two, and it can miss a lower one, above all in a glass. After one round, a harder search put some charge over 0.1 eV lower in r²SCAN in 18 of 70 random defects, by 0.55 eV on average (19% of those formation energies) and up to 1.3. After two, a third round did so in 8 of 50 others, by 0.47 eV on average (23% of those formation energies) and up to 1.0. A state with fewer than two unpaired electrons had our DFT code's light search for lower electronic states, and its standard one lowered none of 180 such states. In 139 defects, VASP's r²SCAN levels on the same structures differed by 0.02 eV on average (0.8% of the first layer's HSE06 gap). In 73 cases drawn at random, a wider search from another seed found a passivated form over 0.1 eV lower in r²SCAN for 21, by up to 3.44 eV (74% of its binding energy). In 69 cases, VASP's r²SCAN binding energy on the same structures differed by 0.03 eV on average (0.5%).", "notes": ["The stack was built round an H atom at this site, so a larger passivant may have less room than one that was there as the insulator grew.", "In each charge the search preferred forms in which the passivant stays as a cap on that atom. One with other bonds can be lower.", "Bare: The defect may have further levels in its own layer's wider gap, since a charge whose orbital lies in the bands of 4H-SiC can't be kept on it here.", "With the passivant: The defect may have further levels in its own layer's wider gap, since a charge whose orbital lies in the bands of 4H-SiC can't be kept on it here."], "conventions": "Edges, levels and orbitals count from each functional's own valence edge of 4H-SiC, where that layer comes nearest to the bare defect. A built-in field makes that edge vary with depth, which moves any energy that changes the charge. A binding energy is what it takes to remove the passivant, and a reaction energy is negative where passivation gives energy off. A solid element has its r²SCAN structure, a dense k-mesh, and no spin unless it's Cr, Mn, Fe, Co or Ni. An energy at an edge or at mid-gap has the Fermi level there in 4H-SiC, and each defect in its lowest held charge. Atoms keep their numbers in the clean stack, added ones follow those, and z runs across the layers. Each near atom is at its periodic image nearest the defect, so a bond may cross the cell's edge. An IAO charge is an atom's charge in our DFT code's intrinsic atomic orbitals.", "band_edges_eV": {"HSE06": {"4H-SiC": {"valence": 0.0, "conduction": 3.13}, "amorphous SiO₂": {"valence": -2.35, "conduction": 5.12}}, "HISS": {"4H-SiC": {"valence": 0.0, "conduction": 3.67}, "amorphous SiO₂": {"valence": -2.7, "conduction": 5.84}}, "TASK": {"4H-SiC": {"valence": 0.0, "conduction": 2.96}, "amorphous SiO₂": {"valence": -2.17, "conduction": 6.33}}, "r²SCAN": {"4H-SiC": {"valence": 0.0, "conduction": 2.6}, "amorphous SiO₂": {"valence": -1.92, "conduction": 4.44}}, "G₀W₀ from HSE06, in the bulk crystal, on HSE06's scale, with no like correction to the defect's levels": {"known_error": "G₀W₀'s edges aren't shown to be better than the hybrids'. It has no vertex terms or vibrations, its gap of Si is 1.41 eV, or 26% over the 1.12 measured at room temperature, and a start from r²SCAN made seven crystals' gaps 6 to 15% narrower.", "4H-SiC": {"valence": -0.68, "conduction": 3.01}}}, "binding_energy_eV": {"against a free S atom": {"with both in charge 0": {"HSE06": 3.62, "HISS": 3.64, "r²SCAN": 3.82}, "with both in charge −1": {"HSE06": 4.85, "HISS": 4.99, "r²SCAN": 5.12}, "at the valence edge": {"HSE06": 1.56, "HISS": 1.23, "r²SCAN": 2.33}, "at mid-gap": {"HSE06": 3.12, "HISS": 3.07, "r²SCAN": 3.63}, "at the conduction edge": {"HSE06": 4.85, "HISS": 4.99, "r²SCAN": 5.01}}}, "reaction_energy_at_mid-gap_eV": {"exchanging atoms with orthorhombic S₈": {"HSE06": -0.28, "HISS": -0.37, "r²SCAN": -0.68}, "from H₂S, giving off H₂": {"HSE06": 0.15, "HISS": 0.12, "r²SCAN": -0.4}}, "effect on the gap of 4H-SiC": {"bare, it has a deep level in the gap; with the passivant, it has a deep level in the gap": ["HSE06", "HISS", "TASK", "r²SCAN"]}, "lowest_held_charges_as_the_Fermi_level_rises_through_that_gap": {"bare": {"HSE06": ["+1", "0", "−1"], "HISS": ["+1", "0", "−1"], "TASK": ["+1", "0"], "r²SCAN": ["+1", "0"]}, "passivated": {"HSE06": ["0", "−1"], "HISS": ["0", "−1"], "TASK": ["0", "−1"], "r²SCAN": ["0", "−1"]}}, "charge_transition_levels_eV": {"bare": {"+1/0": {"HSE06": 2.06, "HISS": 2.41, "TASK": 1.52, "r²SCAN": 1.5}, "0/−1": {"HSE06": 3.11, "HISS": 3.63, "TASK": 3.08, "r²SCAN": 2.72}}, "passivated": {"0/−1": {"HSE06": 1.88, "HISS": 2.28, "TASK": 1.32, "r²SCAN": 1.42}}}, "agreement_of_the_functionals": {"spread_of_the_binding_energy_at_mid-gap": "0.56 eV, or 18% of HSE06's binding energy", "all_give_the_reaction_with_the_elements_one_sign": true}, "bare_at_mid-gap_in_HSE06": [{"charge": "+1", "net_spin_moment_mu_B": 0, "atoms": [{"atom": "Si188", "bonds_angstrom": {"O274": 1.558, "O224": 1.594, "O276": 1.622, "O244": 1.756}, "bond_angles_degrees": [87.5, 101.1, 113.5, 114.1, 117.6, 117.8], "iao_charge": 1.84, "iao_charge_in_the_clean_stack": 1.55}], "new_bonds_angstrom": {"Si188–O244": 1.76}, "largest_move_of_a_host_atom_angstrom": {"within 5 Å": 0.95, "beyond": 0.1}, "included_correction_for_periodic_images_eV": 0.2}], "passivated_in_HSE06": [{"charge": "0", "net_spin_moment_mu_B": 1, "atoms": [{"atom": "S283", "bonds_angstrom": {"Si188": 2.1}, "iao_charge": -0.2}, {"atom": "Si188", "bonds_angstrom": {"O274": 1.604, "O276": 1.613, "O224": 1.659, "S283": 2.1}, "bond_angles_degrees": [106.6, 106.8, 106.9, 107.3, 110.8, 117.9], "iao_charge": 1.57, "iao_charge_in_the_clean_stack": 1.55}], "new_bonds_angstrom": {"Si188–S283": 2.1}, "largest_move_of_a_host_atom_angstrom": {"within 5 Å": 0.11, "beyond": 0.07}, "hirshfeld_spins": {"S283": 0.81}, "hyperfine_couplings_MHz": [{"atom": "S283", "isotope": "S-33", "isotropic": 17.4, "principal_values": [-68.4, -67.8, 188.4]}, {"atom": "O259", "isotope": "O-17", "isotropic": -44.4, "principal_values": [-59.5, -37.0, -36.8]}, {"atom": "Si188", "isotope": "Si-29", "isotropic": 30.5, "principal_values": [28.4, 31.2, 32.1]}, {"atom": "O245", "isotope": "O-17", "isotropic": -14.8, "principal_values": [-20.5, -12.0, -12.0]}], "localised_orbitals": [{"eV": -1.52, "spin": "up", "filling": 1.0, "share_on_the_near_atoms": 0.79, "largest_shares": {"S283": 0.56, "O259": 0.09}}, {"eV": -0.88, "spin": "up", "filling": 1.0, "share_on_the_near_atoms": 0.88, "largest_shares": {"S283": 0.74}}, {"eV": -0.54, "spin": "down", "filling": 1.0, "share_on_the_near_atoms": 0.96, "largest_shares": {"S283": 0.81}}, {"eV": 1.8, "spin": "down", "filling": 0.0, "share_on_the_near_atoms": 0.98, "largest_shares": {"S283": 0.77}}], "included_correction_for_periodic_images_eV": 0.0, "near_atoms_angstrom": {"Si188": [0.69, -0.64, -0.46], "S283": [-0.69, 0.64, 0.46], "O276": [2.08, -0.49, 0.35], "O274": [0.24, -2.17, -0.32], "O224": [1.03, -0.38, -2.07], "O248": [-1.33, -1.15, -2.41], "O245": [1.6, 2.41, -0.76], "O259": [-2.78, -1.07, 1.11], "Si205": [-0.01, -0.76, -3.24], "O235": [-0.62, 2.59, -2.05], "Si199": [-0.66, -3.45, -0.63], "Si203": [3.54, -0.61, -0.32], "Si218": [0.41, 3.43, -1.17], "Si193": [-3.33, -1.99, -0.14], "O254": [-0.31, 3.91, 0.18], "O264": [-2.71, 1.07, -2.69], "O247": [3.76, 0.81, -1.09], "O244": [3.58, -1.9, -1.3], "Si212": [-3.54, -0.46, 2.41]}}, {"charge": "−1", "net_spin_moment_mu_B": 0, "atoms": [{"atom": "S283", "bonds_angstrom": {"Si188": 1.987}, "iao_charge": -0.75}, {"atom": "Si188", "bonds_angstrom": {"O276": 1.645, "O274": 1.65, "O224": 1.718, "S283": 1.987}, "bond_angles_degrees": [99.0, 100.3, 102.5, 114.3, 118.4, 119.3], "iao_charge": 1.44, "iao_charge_in_the_clean_stack": 1.55}], "new_bonds_angstrom": {"Si188–S283": 1.99}, "largest_move_of_a_host_atom_angstrom": {"within 5 Å": 0.22, "beyond": 0.1}, "localised_orbitals": [{"eV": -0.43, "spin": "both", "filling": 1.0, "share_on_the_near_atoms": 0.81, "largest_shares": {"S283": 0.49, "Si188": 0.15}}, {"eV": 1.85, "spin": "both", "filling": 1.0, "share_on_the_near_atoms": 0.98, "largest_shares": {"S283": 0.8}}, {"eV": 2.05, "spin": "both", "filling": 1.0, "share_on_the_near_atoms": 0.98, "largest_shares": {"S283": 0.75}}], "included_correction_for_periodic_images_eV": 0.21}], "charges_tried_and_not_held_with_the_passivant": {"HSE06": {"+1": "a hole lay in the stack's own filled states, wholly or in part"}, "r²SCAN": {"+3": "a hole lay in the stack's own filled states, wholly or in part", "+2": "a hole lay in the stack's own filled states, wholly or in part", "+1": "a hole lay in the stack's own filled states, wholly or in part"}}, "run_times": ["r²SCAN relaxation in our DFT code, 6 runs (281 to 282 atoms): 48 to 122 s each on 16 vCPUs (AMD EPYC).", "search of the defect's forms with the learned potential PET-MAD, 3 runs (281 to 282 atoms): 220 to 500 s each on 16 vCPUs (AMD EPYC, Intel Xeon).", "r²SCAN single point with a search for lower states in our DFT code, 4 runs (281 to 282 atoms): 100 to 136 s each on 16 vCPUs (AMD EPYC).", "r²SCAN rough single points on the proposed forms in our DFT code, 3 runs (281 to 282 atoms): 81 to 103 s each on 16 vCPUs (AMD EPYC, AMD EPYC 9755, Intel Xeon 6975P-C).", "HSE06 relaxation in our DFT code (282 atoms): 221 s on 16 vCPUs (AMD EPYC).", "HSE06 single point with a search for lower states in our DFT code, 4 runs (281 to 282 atoms): 29 to 39 s each on one H200.", "HSE06 relaxation in our DFT code, 3 runs (281 atoms): 17 to 24 s each on one H200.", "HISS single point with a search for lower states in our DFT code, 4 runs (281 to 282 atoms): 45 to 70 s each on one H200.", "TASK single point with a search for lower states in our DFT code, 4 runs (281 to 282 atoms): 84 to 143 s each on 16 vCPUs (AMD EPYC).", "r²SCAN relaxation in our DFT code, 12 runs (282 atoms): 10 to 29 s each on one H100.", "relaxations with a learned potential, and not DFT, 5 runs (282 atoms): 4 to 10 s each on one shared H100.", "r²SCAN single point with a search for lower states in our DFT code, 4 runs (282 atoms): 12 to 32 s each on one H100.", "HSE06 relaxation in our DFT code, 3 runs (282 atoms): 22 to 59 s each on one H100.", "HSE06 single point with a search for lower states in our DFT code, 2 runs (282 atoms): 32 to 43 s each on one H100.", "HISS single point with a search for lower states in our DFT code, 2 runs (282 atoms): 48 to 68 s each on one H100.", "TASK single point with a search for lower states in our DFT code, 2 runs (282 atoms): 12 to 14 s each on one H100."]}